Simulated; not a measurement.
{"formula": "RbBiCr4O14", "space_group": "P2_1/c", "property": "point defect", "of": {"defect": "Ba on Rb's site"}, "method": {"name": "HSE06 supercell at one k-point, with the atoms held where r²SCAN left them after a search in PBEsol, and corrected for its size", "program": "VASP 6.6.1, with our DFT code for the band gap and the permittivities, and pydefect 0.10.1 for the correction"}, "notes": ["Charges from +1 to −1 were calculated, in a supercell of 160 atoms whose images lie 12.0 Å apart. There, at one mean-value k-point, away from Γ, VASP relaxed ten defect structures with PBEsol, and then, with r²SCAN, the best at each charge that the defect held. A relaxation stops, often at its first step in the second functional, once it is predicted to gain under 4 meV more in the first or 8 meV in the second, and that gain is counted. One that runs out of steps may have up to 50 meV left. The size correction (after Kumagai and Oba) uses a static permittivity of 8 to 22 by axis.", "Only the nearest neighbours are listed, so longer bonds may be left out.", "In such a compound of Bi and Cr, HSE06's gap may be too wide as well as too narrow, and the levels' depths err with it."], "caution": "Some of these results are doubtful; see the notes after them.", "values": {"host_band_gap_eV": 3.42, "stable_charges": [1, 0], "further_charges_may_be_stable": true, "transition_levels": [{"charges": "+1/0", "above_valence_band_eV": 2.5, "below_conduction_band_eV": 0.92}]}, "structure": {"cell": {"a": 8.88, "b": 17.04, "c": 8.3, "beta": 91.71}, "sites": [["Rb", "4e", -0.0029, 0.1234, 0.2639], ["Bi", "4e", 0.4913, 0.1245, 0.2911], ["Cr", "4e", 0.2341, 0.0518, 0.6315], ["Cr", "4e", 0.2695, 0.7033, 0.8377], ["Cr", "4e", 0.2846, 0.1845, 0.9159], ["Cr", "4e", 0.2984, 0.5589, 0.5871], ["O", "4e", 0.0566, 0.0476, 0.6387], ["O", "4e", 0.1267, 0.7066, 0.9466], ["O", "4e", 0.126, 0.2217, 0.8736], ["O", "4e", 0.1637, 0.5176, 0.4907], ["O", "4e", 0.2243, 0.6444, 0.6706], ["O", "4e", 0.2794, 0.1, 0.4705], ["O", "4e", 0.3035, 0.5369, 0.1335], ["O", "4e", 0.2933, 0.1607, 0.1086], ["O", "4e", 0.308, 0.7071, 0.2755], ["O", "4e", 0.3096, 0.1007, 0.7994], ["O", "4e", 0.3663, 0.5016, 0.7269], ["O", "4e", 0.4099, 0.6643, 0.9348], ["O", "4e", 0.4172, 0.2449, 0.8711], ["O", "4e", 0.4299, 0.5839, 0.4642]], "relaxed_in": "r²SCAN", "starting_structure": "a measured one from the Crystallography Open Database"}, "ground_state": {"method": "r²SCAN", "program": "our DFT code", "energy_above_hull_meV_per_atom": 1, "magnetic_order": "none"}, "notes_on_the_results": {"notes": ["VASP then ran HSE06 on two of the defect's structures and on the perfect cell, with the atoms held. Those are the states that were stable in r²SCAN or might become so, and the hybrid hasn't tested any other charge. The valence-band top is the perfect cell's highest level, moved by r²SCAN's step from its k-point to the true top, and the gap of 3.4 eV is HSE06's by our DFT code. These values leave out spin–orbit coupling, which narrows the ground state's gap by 0.06 eV.", "As the Fermi level rises through the gap, the defect's charge goes from +1 to 0. (+1/0) lies 2.50 eV above the valence-band top and 0.92 eV below the conduction-band bottom. No negative state was found to be stable in the gap (but no starting structure put a second electron into the first one's distortion).", "Counting from the valence-band top, the study from r²SCAN's energies, in the same gap, has (+1/0) at 2.51 eV. That study's energy at a charge of 0 isn't plain r²SCAN's, whose self-interaction tends to spread a carrier. The trapped electron's energy is taken from its orbital, as calculated in the same structure without that carrier.", "At a charge of +1, it has 11 O at 2.79 to 3.69 Å, where Rb had 11 O at 3.01 to 3.65 Å. At a charge of 0, with one unpaired electron and 71% of the atoms' spin on one Cr, it has 11 O at 2.76 to 3.80 Å, where Rb had 11 O at 3.01 to 3.65 Å, and lies 0.4 Å off the site.", "At a charge of 0, HSE06 leaves a force of 1.2 eV/Å, net of any in the perfect cell, on an atom, so that state might gain up to some tenths of an eV by relaxing. With self-interaction taken out, the study in r²SCAN traps an electron 0.91 eV from the conduction-band bottom, at a charge of 0. Methods can differ by half an eV or more on such a carrier, even on one structure.", "At a charge of −1 the extra electrons spread widely from each of the search's usual starting structures that settled in PBEsol, whose conduction band lies too low. A DX centre isn't ruled out.", "The remaining notes are on the crystal's structure and ground state.", "Without spin–orbit coupling, a wide gap in r²SCAN of an oxide of Bi is typically within about 10% of the measured edge of absorption."], "on_the_method": {"known_error": "Twenty donors' levels were 0.13 eV from measured ones on average, but the eight deeper than 0.1 eV were 0.3 off and the worst 1.2."}}, "run_times": {"this_property": ["Our DFT code, r²SCAN single point (80 atoms, 8 k-points): 13 s on 16 vCPUs (AMD EPYC).", "Our DFT code, HSE06 single point with band energies (80 atoms, 4 k-points, bands at 3 k-points): 6.7 min on 32 vCPUs (AMD EPYC).", "Our DFT code, r²SCAN single point with band energies (80 atoms, 16 k-points, bands at 4 k-points): 65 s on 16 vCPUs (Intel Xeon).", "Our DFT code, r²SCAN DFPT Γ-point phonons, permittivity and Born charges with their ground state (80 atoms, 18 k-points, further k-points of its own for the field's response): 21 min on 16 vCPUs (AMD EPYC).", "pydefect, finite-size charge corrections, 18 runs: 2 to 13 s each on 4 vCPUs, summing to 72 s.", "Its runs, timed or not, include those on the perfect crystal, and the semilocal search for the defect's structures."]}}